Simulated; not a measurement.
{"formula": "Ni15PdZn4", "space_group": "P4/mmm", "property": "orbital make-up of the electronic states", "method": {"name": "r²SCAN, with Löwdin's projections of the states", "program": "our DFT code", "known_error": "In our tests on 61 crystals, our DFT code and VASP agreed within 0.05 eV on a centre and 1 point on a share nine times in ten, but another choice of orbitals often changes a share by 10 to 60% of itself, and typically moves a centre by 0.1 eV, or by 0.3 for an early metal's d and 0.7 for a metal's p."}, "notes": ["Our DFT code projects the states on free atoms' orbitals, made orthogonal by Löwdin's method, and our own script averages over energy, so counts and shares are approximate.", "A shell's centre is the mean energy of the middle 80% of its filled states, over all its element's atoms, and its marks are the means around their 10% and 90% points. Its count includes its share of the bonds, so a formally empty shell has one too.", "In our tests against measurement (in arXiv:1505.05245 and arXiv:2007.11150), r²SCAN put the d states of Zn and Cd 1.6 to 3.2 eV too high.", "Energies are from the Fermi level, and states are counted down to −12 eV, or −17 for Zn 3d. A shell may have gaps between its marks, so its centre is a mean and needn't be a level. Weight in a distant band can pull a mark far out, and the centre too.", "Densities of states are of both spins, and are converged to about 5%, except beside narrow peaks and in dips. Those at the Fermi level are averaged over about 0.1 eV, so beside a steep edge they take in its tail.", "The rest of the states lies in shells that aren't named, such as most elements' outer s, or in no orbital, as between the atoms. Most metals' empty p shells aren't projected on, so their neighbours' counts and shares take in part of that weight.", "The remaining notes are on the crystal's structure and ground state.", "r²SCAN can give a metal moments that are too large, or that the real one lacks, and can choose the wrong order."], "structure": {"cell": {"a": 3.556, "c": 17.632}, "sites": [["Ni", "1a", 0, 0, 0], ["Ni", "2e", 0, 0.5, 0.5], ["Ni", "2g", 0, 0, 0.2023], ["Ni", "2g", 0, 0, 0.4008], ["Ni", "4i", 0, 0.5, 0.1036], ["Ni", "4i", 0, 0.5, 0.3017], ["Pd", "1c", 0.5, 0.5, 0], ["Zn", "2h", 0.5, 0.5, 0.2032], ["Zn", "2h", 0.5, 0.5, 0.4009]], "relaxed_in": "r²SCAN", "starting_structure": "a calculated one from the Alexandria database"}, "values": {"filled_shells": {"Ni 3d": {"electrons_per_atom": 8.9, "centre_eV": -1.91, "lower_mark_eV": -3.8, "upper_mark_eV": -0.6}, "Pd 4d": {"electrons_per_atom": 9.3, "centre_eV": -3.82, "lower_mark_eV": -5.4, "upper_mark_eV": -1.0}, "Zn 3d": {"electrons_per_atom": 10.0, "centre_eV": -7.3, "lower_mark_eV": -7.5, "upper_mark_eV": -6.6}}, "states_at_the_fermi_level_per_eV_per_atom": 0.82, "mean_states_per_eV_per_atom_in_ranges_from_the_fermi_level": {"−1.5 to 0 eV": 2.01, "−0.3 to 0 eV": 0.83, "0 to 0.3 eV": 0.78, "0 to 1.5 eV": 0.49}, "shares_at_the_fermi_level_percent": {"Ni 3d": 78, "Pd 4d": 6, "Zn 3d": 1, "the rest": 15}, "states_at_the_fermi_level_per_eV_per_atom_of_its_element": {"Ni 3d": 0.85, "Pd 4d": 1.0, "Zn 3d": 0.022}}, "ground_state": {"method": "r²SCAN", "program": "our DFT code", "energy_above_hull_meV_per_atom": 62, "magnetic_order": "ferromagnetic"}, "notes_on_the_results": {"notes": ["Within 1.5 eV of the Fermi level the density of states, per eV and atom and averaged over about 0.1 eV, is highest (2.79) at −0.85 eV. Within 1.5 eV of the Fermi level it is lowest (0.25) at +1.35 eV."]}, "run_times": {"this_property": ["Our DFT code, r²SCAN single point with density of states (20 atoms, 300 k-points, 1,296-point k-mesh for the density of states, spin-polarised): 86 s on 16 vCPUs (AMD EPYC)."]}}